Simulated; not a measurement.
{"formula": "NaBS2", "space_group": "R-3c", "property": "point defect", "of": {"defect": "P on S's site", "site": ["S", "18e", 0.8764, 0, 0.25]}, "method": {"name": "r²SCAN supercell at one k-point, searched from several starting structures in PBEsol, corrected for its size, and set against HSE06's band edges", "program": "VASP 6.6.1, with our DFT code for the band edges and the permittivity, and pydefect 0.10.1 for the correction", "known_error": "Twenty-four acceptors' levels were 0.26 eV from measured ones on average, and mostly too deep; formation energies were 0.5 eV off for Schottky and Frenkel pairs, nearly all in halides, and a like calculation of neutral oxygen vacancies was 0.8 eV off."}, "notes": ["Charges from +1 to −1 were calculated, in a supercell of 48 atoms whose images lie 10.0 Å apart. There, at one mean-value k-point, away from Γ, VASP relaxed twelve defect structures with PBEsol, and then, with r²SCAN, the best at each charge that the defect held. A relaxation stops, often at its first step in the second functional, once it is predicted to gain under 4 meV more in the first or 8 meV in the second, and that gain is counted. One that runs out of steps may have up to 50 meV left. The size correction (after Kumagai and Oba) uses a static permittivity of 7.4 to 9.5 by axis. Of two sites it is on the one that is lowest at a charge of −1, by 0.79 eV in PBEsol. Its other charges were started only there, and on another site its levels may differ.", "The remaining notes are on the crystal's structure and ground state.", "The gap in r²SCAN is typically 20 to 30% too narrow, by our tests."], "caution": "Some of these results are doubtful; see the notes after them.", "values": {"host_band_gap_eV": 3.5, "stable_charges": [1, 0, -1], "transition_levels": [{"charges": "+1/0", "above_valence_band_eV": 0.37, "below_conduction_band_eV": 3.13}, {"charges": "0/-1", "above_valence_band_eV": 1.09, "below_conduction_band_eV": 2.4}], "formation_energy_with_fermi_level_at_valence_band_top_eV": {"+1": 1.78, "0": 2.15, "-1": 3.24}, "formation_energy_with_fermi_level_in_mid_gap_eV": 1.5, "growth_for_these_energies": {"favours_the_defect": "most", "chemical_potentials_from_elements_at_0_K_eV": {"P": -0.46, "S": -0.68}, "in_equilibrium_with": ["solid Na₃BS₃ from the Materials Project", "solid Na₃B₅S₉ from the Materials Project", "solid BP from the Materials Project", "solid Na₄P₂S₆ from the Materials Project"]}, "unpaired_electrons": {"+1": 0, "0": 1, "-1": 0}, "capture_of_a_carrier": {"charge_before": 0, "captures": "electron", "zero_phonon_line_eV": 2.4, "relaxation_energy_eV": 0.5, "mean_phonon_energy_meV": 70, "huang_rhys_factor": 7.2, "classical_barrier_to_nonradiative_capture_eV": 1.81, "emission_peak_if_radiative_eV": 1.9, "emission_width_at_300_K_eV": 0.47}}, "structure": {"cell": {"a": 15.09, "c": 7.475}, "sites": [["Na", "18e", 0.4624, 0, 0.25], ["B", "18e", 0.1182, 0, 0.25], ["S", "18e", 0.2354, 0, 0.25], ["S", "18e", 0.8764, 0, 0.25]], "relaxed_in": "r²SCAN", "starting_structure": "a measured one from the Crystallography Open Database"}, "ground_state": {"method": "r²SCAN", "program": "our DFT code", "energy_above_hull_meV_per_atom": 3, "magnetic_order": "none"}, "notes_on_the_results": {"notes": ["Aligned by the mean electrostatic potential, HSE06's valence-band top lies 0.42 eV below r²SCAN's, and its conduction-band bottom 0.21 eV above r²SCAN's, whose gap is 2.87 eV with the supercell's settings. Unless it is said below, a deep level stays put while those edges move, so its depth changes by that edge's shift.", "At a charge of −1, it has 2 B at 1.86 Å, where S had 2 B at 1.83 Å. At a charge of 0, with one unpaired electron and 53% of the atoms' spin on one P, it has 2 B at 1.89 Å, where S had 2 B at 1.83 Å. At a charge of +1, it has 2 B at 1.94 Å and 1 S at 2.19 Å, where S had 2 B at 1.83 Å, and lies 0.5 Å off the site, and one B atom has moved 1.3 Å off its site.", "These energies put the crystal 3 meV per atom above its competing phases of other formulas, which is within the functional's error, so it is taken as level with them, which narrows the chemical potentials' range or fixes them.", "At a charge of 0 the defect can capture an electron from the conduction-band bottom, which frees 2.40 eV. The atoms then move, by 2.4 amu^½ Å in mass-weighted distance, and give 0.50 eV to phonons, so the emission peaks at 1.90 eV. Of that relaxation, 0.27 eV is the correction for the cell's size, mostly for the ions' polarisation beyond it. The motion and its forces are only those within the cell. By the forces that set off that motion, the phonons' mean energy is 70 meV, and so the Huang–Rhys factor is 7.2. That makes the band 0.44 eV wide at half its height in the cold, and 0.47 eV at 300 K. The two states' parabolas cross 1.8 eV up, which is the classical barrier to capture without light. Any error in HSE06's gap passes into these energies. Stiff modes rule the phonons' mean energy, so the Huang–Rhys factor is a lower bound. In our tests in GaN, this method's emission peaks were 0.15 to 0.9 eV too low.", "With the Fermi level less than 0.25 eV below the conduction-band bottom its energy is below zero, so it would form until it had pushed the Fermi level back.", "The level (+1/0) lies inside r²SCAN's own valence band, and would leave the gap if it moved with that edge to HSE06's. Only the nearest neighbours are listed, so longer bonds may be left out. HSE06 often makes so wide a gap too narrow, by a few tenths of an eV or, in the widest, by over 2 eV, so levels may lie further from one edge or both than is given, and one just inside the true gap may be missed. The edges' error also passes into the formation energies of charged states, and of those with a shallow or localised carrier."]}, "run_times": {"this_property": ["Our DFT code, r²SCAN single point (24 atoms, 3×3×3 k-mesh): 10 s on 4 vCPUs (Intel Xeon).", "Our DFT code, HSE06 single point with band energies (24 atoms, 3×3×3 k-mesh, bands at 2 k-points): 94 s on 16 vCPUs (Intel Xeon).", "Our DFT code, r²SCAN single point with band energies (24 atoms, 54 k-points, bands at 4 k-points): 15 s on 4 vCPUs (Intel Xeon).", "Our DFT code, r²SCAN DFPT Γ-point phonons, permittivity and Born charges with their ground state (24 atoms, 32 k-points, further k-points of its own for the field's response): 1.8 min on 16 vCPUs (Intel Xeon).", "pydefect, finite-size charge corrections, 13 runs: 2 to 3 s each on 4 vCPUs (AMD EPYC), summing to 34 s.", "Its runs, timed or not, include those on the perfect crystal, and any on an element, but not those behind its hull of competing phases."]}}